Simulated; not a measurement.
{"formula": "Ti3Pt2Zn2", "space_group": "Cmmm", "property": "Bader charges", "method": {"name": "r²SCAN, with Bader's analysis of the density", "program": "our DFT code", "known_error": "In our tests on over 100 crystals, our DFT code's and VASP's mean charges of an element differed by 0.01 e in the median, and by about 0.3 e at most, in perchlorates, where our DFT code's match a calculation with all the electrons."}, "notes": ["A Bader charge is not an oxidation state: in a salt it's usually smaller, and in an alloy it also counts how the atoms share the space.", "Our own script averages the atoms' charges, and gives any maximum of the density on a bond between two like atoms of a non-metal or metalloid to those atoms.", "Electrons between the atoms, as in an electride, count as an atom's unless the density has a maximum there.", "The values leave out spin–orbit coupling.", "The remaining notes are on the crystal's structure and ground state.", "r²SCAN can give a metal moments that are too large, or that the real one lacks, and can choose the wrong order."], "structure": {"cell": {"a": 4.047, "b": 18.523, "c": 2.819}, "sites": [["Ti", "2a", 0, 0, 0], ["Ti", "4i", 0, 0.1473, 0], ["Pt", "4j", 0, 0.4241, 0.5], ["Zn", "4j", 0, 0.2841, 0.5]], "relaxed_in": "r²SCAN", "starting_structure": "a calculated one from the Alexandria database"}, "values": {"mean_charges_e": {"Ti": 1.31, "Pt": -1.54, "Zn": -0.43}, "mean_basin_volumes_Å3": {"Ti": 10.5, "Pt": 21.9, "Zn": 15.2}}, "ground_state": {"method": "r²SCAN", "program": "our DFT code", "energy_above_hull_meV_per_atom": 64, "magnetic_order": "antiferromagnetic"}, "run_times": {"this_property": ["Our DFT code, r²SCAN single point with Bader charges (14 atoms, 440 k-points, spin-polarised): 58 s on 16 vCPUs (AMD EPYC)."]}}